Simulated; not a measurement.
{"material": "amorphous SiO₂/largely crystalline HfO₂ with an oxide layer of 75% Gd and 25% Ba", "family": "dipole layers between amorphous silica and largely crystalline hafnia", "design": {"dopant": "Ba", "codopant": "Gd", "share": 75}, "added_cations_1e14_per_cm2": {"Ba": 1.81, "Gd": 5.44}, "method": "Learned potentials made this structure. NEP89 quenched the two films, and PET-MAD relaxed them, and then, with every mass set to 25 u, melted the middle of the stack at 5000 K, held it at 3200 K for 4.5 ps, cooled it to 1400 K in 9 ps and then to 100 K, and relaxed it. r²SCAN in VASP at 420 eV (PAW, Γ point, dipole correction) then relaxed it for up to 12 steps, towards 0.12 eV/Å. Atoms tagged 0 stayed where the potentials put them, and those tagged 2 moved as one body. A threshold shift is the vacuum step of a blank, which is the same stack with a layer of HfO₂, less this stack's. The learned potential is poor for open 4f shells, so it melted Y in place of Gd, and only the DFT relaxation tells the two apart. There Gd is trivalent, with its 4f electrons held in the core, so their levels are left out of the gap. Our DFT code has no PAW file of Eu, Gd or Yb with 4f in the core, so VASP calculated these cells. The undoped ones are our DFT code's.", "check_against_measurements": "This method missed its check: for six elements, differences between mean shifts were 0.32 V off, where 0.25 was allowed and predicting no change gives 0.44. That supports a large change's direction, and not its size. The other quantities are unchecked. No measured shift was compared for Ba. Measured with Gd alone, in other stacks: about −0.35 V from a cap of unknown dose, though +0.11 V without the gate's silicon overlayer (Caraveo-Frescas et al., Applied Physics Letters, 2012).", "limits": "There is no silicon channel, gate metal or fixed charge, and the layer was put at the interface by hand. The potentials have no explicit long-range electrostatics. PET-MAD's energies favour large dipoles more than r²SCAN's do, so it probably exaggerates differences between layers. The slab's free faces can set its gap. The melt's height is fixed by an assumed volume for each oxide, which the added thickness mostly repeats.", "note": "This is one small glass. Its step scatters from glass to glass by 0.6 to 1.2 V, depending on the layer, so only the mean of many is a prediction. A state's shares are of its weight inside VASP's PAW spheres, and another division would give other shares.", "zero_of_the_shifts": "The blank only adds HfO₂ to HfO₂, which should shift nothing, yet its vacuum step lies 0.26 ± 0.05 V from that of the stack with no layer, for an unknown cause. So the zero of these shifts is unsure by about that much, and those from the blank were mostly more negative than the measured ones.", "threshold_shift_of_all_cells_V": {"mean": -0.857, "standard_error": 0.074, "cells": 128, "mean_from_the_stack_with_no_layer": -0.592}, "r2SCAN": {"vacuum_step_hafnia_less_silica_eV": -0.229, "slab_gap_eV": 4.154, "highest_filled_state_shares": {"Si": 0.0, "O": 0.94, "Hf": 0.06, "Gd": 0.0, "Ba": 0.0}, "lowest_empty_state_shares": {"Si": 0.05, "O": 0.29, "Hf": 0.37, "Gd": 0.2, "Ba": 0.09}, "threshold_shift_V": -1.853, "largest_force_left_eV_per_angstrom": 0.135, "dopants": {"Ba": {"effective_coordination_number": 5.6, "oxygen_bond_angstrom": 2.739, "share_of_its_oxygens_on_Si": 0.42, "share_of_its_oxygens_on_Hf": 0.67}, "Gd": {"effective_coordination_number": 5.02, "oxygen_bond_angstrom": 2.267, "share_of_its_oxygens_on_Si": 0.5, "share_of_its_oxygens_on_Hf": 0.54}}, "Si_O_Si_bridges": 42, "oxygens_on_one_Si": 12, "O_O_bonds": 0}, "structure_from_the_learned_potentials": {"cell_angstrom": [10.5, 10.5, 29.0], "elements": "Si Si Si O O Si O Si O O O O O Si O Si O Si O O O Si O O Si O O O O O Si Si Si O Si Si O Si O O O O Si O Si O O O O O Si Si O O O Si Si O O O Si O O Si O O O O O O O O Hf O O O Hf O O O O O O O O O O O Hf Hf O O O O Hf O Hf Hf Hf Hf Hf O O O O Hf O Hf O Hf Hf O O O O Hf O O Hf O Hf Hf Hf O O Hf Hf O Hf Hf O O O O Hf O O O O O O O O O O O Gd Gd Gd Ba Ba O O O O O Gd O Gd O O O Gd", "tags": "1000001001111010101000100000111111001100000110100011111111101111011010001222122122122221111112211121212112121222112111222112211122122121112212211111111111111111111", "positions_angstrom": [[7.476, 5.476, 14.131], [4.351, 6.326, 8.678], [2.448, 8.462, 7.829], [2.838, 4.144, 5.989], [7.627, 9.33, 5.131], [5.653, 1.527, 7.579], [5.041, 0.863, 8.899], [7.677, 0.293, 5.826], [6.146, 0.677, 6.259], [8.836, 4.842, 11.574], [8.012, 0.501, 13.952], [4.066, 6.229, 10.244], [2.283, 9.168, 12.316], [7.079, 5.138, 5.932], [6.248, 1.074, 12.079], [1.261, 4.443, 6.239], [2.286, 4.324, 10.128], [0.442, 7.311, 6.18], [4.756, 9.694, 10.826], [1.574, 8.473, 6.446], [0.241, 3.421, 5.438], [9.214, 2.897, 5.754], [7.118, 6.304, 12.68], [8.537, 1.519, 5.095], [8.112, 7.9, 5.762], [5.745, 7.101, 8.52], [7.882, 7.853, 7.382], [10.353, 6.924, 7.631], [10.33, 3.484, 10.103], [0.342, 10.229, 11.079], [0.053, 7.539, 9.076], [9.431, 10.108, 10.34], [8.265, 6.338, 11.485], [0.341, 6.145, 9.945], [7.291, 6.694, 8.372], [4.309, 4.074, 6.668], [1.66, 1.256, 12.71], [7.849, 0.918, 12.405], [3.362, 9.729, 8.177], [4.557, 2.524, 6.98], [8.149, 4.062, 5.37], [8.451, 0.153, 7.244], [8.473, 1.536, 8.112], [9.497, 8.675, 9.539], [3.953, 10.42, 9.589], [7.405, 5.312, 7.523], [1.477, 8.321, 9.149], [3.285, 7.091, 7.744], [7.002, 2.208, 8.182], [9.685, 7.836, 5.327], [5.27, 10.186, 12.334], [9.635, 3.47, 11.591], [7.862, 6.558, 9.896], [4.361, 4.008, 11.822], [0.299, 3.505, 12.717], [1.183, 2.499, 13.633], [1.832, 0.048, 11.65], [9.122, 0.934, 9.469], [8.32, 10.09, 11.532], [4.376, 4.826, 8.102], [3.36, 5.036, 11.141], [6.024, 8.996, 13.102], [5.558, 2.583, 15.343], [0.852, 4.565, 9.461], [0.984, 4.418, 7.859], [2.7, 0.594, 10.371], [4.232, 0.404, 13.357], [9.368, 2.627, 7.352], [6.016, 5.568, 14.872], [7.318, 6.586, 5.197], [1.026, 5.926, 5.601], [5.529, 4.662, 5.742], [0.851, 10.032, 19.768], [3.696, 6.528, 22.082], [6.183, 1.281, 23.841], [3.696, 10.027, 22.084], [3.837, 1.323, 18.352], [6.225, 6.528, 21.885], [0.978, 6.524, 21.906], [4.925, 4.823, 20.3], [6.182, 4.779, 23.839], [3.384, 1.274, 23.902], [2.593, 10.472, 19.05], [8.623, 8.275, 23.905], [0.938, 4.774, 23.862], [6.183, 8.284, 23.835], [8.952, 3.021, 22.09], [1.151, 7.092, 14.006], [6.068, 3.161, 19.836], [6.138, 6.412, 19.671], [7.587, 4.363, 16.948], [10.123, 4.964, 20.163], [7.42, 4.601, 19.774], [6.225, 10.035, 21.881], [2.235, 6.525, 23.485], [4.854, 1.328, 20.204], [0.813, 6.506, 19.708], [3.2, 6.3, 17.695], [10.07, 1.272, 22.385], [1.977, 3.716, 16.341], [7.476, 10.026, 23.469], [10.224, 6.557, 17.859], [0.98, 10.026, 21.904], [5.27, 0.09, 17.803], [3.615, 4.848, 16.078], [2.234, 3.023, 23.485], [8.196, 1.242, 16.681], [10.067, 4.772, 22.387], [9.919, 8.546, 15.603], [7.476, 6.525, 23.472], [2.234, 10.025, 23.486], [8.952, 10.023, 22.088], [10.436, 8.245, 20.198], [5.016, 3.056, 18.093], [6.227, 3.024, 21.882], [9.014, 1.243, 18.551], [8.624, 6.427, 14.821], [7.905, 9.813, 18.914], [7.475, 3.022, 23.471], [3.383, 8.275, 23.901], [4.814, 4.777, 22.366], [5.639, 4.294, 16.462], [8.912, 4.949, 18.481], [0.98, 3.019, 21.903], [3.698, 3.026, 22.086], [0.278, 6.701, 15.646], [6.197, 10.171, 19.703], [7.183, 8.923, 15.895], [4.813, 8.279, 22.363], [4.815, 1.277, 22.365], [1.925, 4.847, 18.086], [0.939, 8.276, 23.862], [8.622, 4.772, 23.903], [2.596, 7.223, 19.329], [10.068, 8.275, 22.387], [7.361, 1.623, 19.622], [9.663, 3.079, 17.958], [7.782, 6.799, 18.652], [0.939, 1.276, 23.862], [8.625, 1.271, 23.904], [5.207, 6.028, 17.868], [8.953, 6.524, 22.093], [3.382, 4.776, 23.9], [5.445, 8.315, 20.086], [2.525, 3.181, 14.248], [0.277, 4.627, 15.75], [6.479, 0.434, 15.802], [4.542, 2.572, 13.396], [9.029, 3.052, 15.667], [1.394, 10.159, 15.819], [4.05, 7.073, 13.965], [2.518, 1.908, 16.978], [10.249, 1.109, 20.218], [0.38, 1.984, 14.938], [10.356, 10.166, 17.999], [2.188, 7.383, 16.376], [8.122, 8.546, 13.976], [7.918, 3.948, 14.032], [8.684, 8.43, 17.475], [2.575, 5.917, 12.217], [9.291, 7.458, 12.027], [8.698, 2.185, 11.87], [1.041, 7.41, 11.999]]}, "structure_after_r2SCAN": {"cell_angstrom": [10.5, 10.5, 29.0], "elements": "Si Si Si O O Si O Si O O O O O Si O Si O Si O O O Si O O Si O O O O O Si Si Si O Si Si O Si O O O O Si O Si O O O O O Si Si O O O Si Si O O O Si O O Si O O O O O O O O Hf O O O Hf O O O O O O O O O O O Hf Hf O O O O Hf O Hf Hf Hf Hf Hf O O O O Hf O Hf O Hf Hf O O O O Hf O O Hf O Hf Hf Hf O O Hf Hf O Hf Hf O O O O Hf O O O O O O O O O O O Gd Gd Gd Ba Ba O O O O O Gd O Gd O O O Gd", "tags": "1000001001111010101000100000111111001100000110100011111111101111011010001222122122122221111112211121212112121222112111222112211122122121112212211111111111111111111", "positions_angstrom": [[7.22, 5.568, 14.057], [4.351, 6.326, 8.678], [2.448, 8.462, 7.829], [2.838, 4.144, 5.989], [7.627, 9.33, 5.131], [5.653, 1.527, 7.579], [5.015, 0.88, 8.896], [7.677, 0.293, 5.826], [6.146, 0.677, 6.259], [8.755, 4.906, 11.554], [7.79, 0.656, 13.888], [3.974, 6.289, 10.219], [2.3, 9.227, 12.329], [7.079, 5.138, 5.932], [6.116, 1.088, 11.911], [1.261, 4.443, 6.239], [2.188, 4.369, 10.197], [0.442, 7.311, 6.18], [4.632, 9.723, 10.827], [1.574, 8.473, 6.446], [0.241, 3.421, 5.438], [9.214, 2.897, 5.754], [6.978, 6.374, 12.587], [8.537, 1.519, 5.095], [8.112, 7.9, 5.762], [5.745, 7.101, 8.52], [7.882, 7.853, 7.382], [10.353, 6.924, 7.631], [10.199, 3.533, 10.008], [0.29, 10.188, 11.137], [0.031, 7.553, 9.075], [9.392, 10.113, 10.358], [8.184, 6.395, 11.473], [0.293, 6.163, 9.936], [7.291, 6.694, 8.372], [4.309, 4.074, 6.668], [1.633, 1.301, 12.678], [7.698, 0.996, 12.319], [3.362, 9.729, 8.177], [4.557, 2.524, 6.98], [8.149, 4.062, 5.37], [8.451, 0.153, 7.244], [8.473, 1.536, 8.112], [9.482, 8.698, 9.532], [3.896, 10.459, 9.574], [7.405, 5.312, 7.523], [1.458, 8.334, 9.135], [3.285, 7.091, 7.744], [7.002, 2.208, 8.182], [9.685, 7.836, 5.327], [5.181, 10.222, 12.315], [9.496, 3.513, 11.49], [7.867, 6.597, 9.869], [4.336, 4.067, 11.722], [0.171, 3.499, 12.589], [1.026, 2.53, 13.551], [1.789, 0.075, 11.64], [9.139, 0.932, 9.457], [8.257, 10.143, 11.523], [4.376, 4.826, 8.102], [3.298, 5.12, 11.158], [5.923, 9.001, 13.017], [5.3, 2.788, 15.334], [0.793, 4.592, 9.455], [0.984, 4.418, 7.859], [2.611, 0.624, 10.325], [4.291, 0.46, 13.479], [9.368, 2.627, 7.352], [5.751, 5.702, 14.769], [7.318, 6.586, 5.197], [1.026, 5.926, 5.601], [5.529, 4.662, 5.742], [0.384, 10.333, 19.744], [3.196, 6.793, 22.028], [5.684, 1.547, 23.787], [3.196, 10.292, 22.03], [3.438, 1.553, 18.267], [5.726, 6.793, 21.83], [0.479, 6.789, 21.851], [4.461, 5.078, 20.24], [5.683, 5.044, 23.785], [2.884, 1.539, 23.848], [2.087, 10.763, 18.924], [8.123, 8.541, 23.851], [0.438, 5.04, 23.808], [5.683, 8.549, 23.78], [8.453, 3.286, 22.036], [0.934, 7.175, 14.033], [5.578, 3.391, 19.802], [5.719, 6.64, 19.63], [7.266, 4.598, 16.832], [9.653, 5.21, 20.137], [6.944, 4.789, 19.677], [5.725, 10.3, 21.826], [1.735, 6.79, 23.431], [4.358, 1.566, 20.15], [0.292, 6.786, 19.724], [2.804, 6.297, 17.722], [9.571, 1.538, 22.331], [1.738, 3.826, 16.152], [6.976, 10.291, 23.415], [9.847, 6.661, 17.811], [0.48, 10.291, 21.85], [4.833, 0.283, 17.754], [3.33, 5.052, 15.947], [1.735, 3.288, 23.43], [7.779, 1.368, 16.64], [9.568, 5.038, 22.333], [9.637, 8.645, 15.592], [6.976, 6.791, 23.418], [1.735, 10.29, 23.431], [8.452, 10.289, 22.034], [9.964, 8.539, 20.135], [4.625, 3.276, 18.016], [5.728, 3.289, 21.828], [8.5, 1.436, 18.529], [8.386, 6.493, 14.771], [7.426, 10.02, 18.885], [6.976, 3.287, 23.417], [2.883, 8.54, 23.847], [4.314, 5.042, 22.312], [5.325, 4.496, 16.405], [8.479, 5.113, 18.443], [0.48, 3.284, 21.849], [3.199, 3.291, 22.032], [-0.049, 6.783, 15.635], [5.728, 10.4, 19.663], [6.857, 9.02, 15.819], [4.313, 8.544, 22.309], [4.316, 1.542, 22.311], [1.692, 4.717, 17.951], [0.439, 8.542, 23.808], [8.122, 5.037, 23.849], [2.122, 7.235, 19.31], [9.569, 8.54, 22.333], [6.851, 1.838, 19.577], [9.19, 3.242, 17.944], [7.395, 6.994, 18.662], [0.44, 1.542, 23.808], [8.126, 1.537, 23.85], [4.833, 6.225, 17.816], [8.453, 6.79, 22.039], [2.882, 5.042, 23.846], [4.99, 8.54, 20.026], [2.34, 3.298, 14.121], [0.006, 4.718, 15.669], [6.069, 0.526, 15.695], [4.388, 2.696, 13.358], [8.725, 3.129, 15.602], [1.079, 10.246, 15.982], [3.782, 7.295, 14.149], [2.295, 2.014, 16.735], [9.743, 1.361, 20.183], [0.174, 2.06, 14.837], [9.897, 10.398, 17.992], [1.808, 7.437, 16.45], [7.966, 8.649, 13.927], [7.629, 4.031, 13.938], [8.307, 8.62, 17.461], [2.555, 6.002, 12.27], [9.195, 7.523, 12.01], [8.523, 2.257, 11.745], [0.96, 7.476, 12.015]]}, "run_times": ["melt and quench of 2 cells with the learned potential PET-MAD, 64 runs (163 atoms): 2,073 to 5,103 s each on 4 vCPUs (AMD EPYC, Intel Xeon).", "r²SCAN relaxation in VASP, 128 runs (163 atoms): 1,079 to 4,768 s each on 16 vCPUs (AMD EPYC, Intel Xeon).", "HSE06 single point in VASP, 4 runs (163 atoms): 1,829 to 2,457 s each on 16 vCPUs (AMD EPYC, Intel Xeon)."]}